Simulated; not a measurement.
{"formula": "Nb3AuGa", "space_group": "P2_13", "property": "optical response and colour of a metal", "method": {"name": "r²SCAN", "program": "dft", "known_error": "In our tests on 21 metals, its reflectance near 633 nm missed the measured one by 4 percentage points in the median, but by 19 to 28 in copper, TiN and AuAl₂, and in an earlier test by 38 in VN."}, "notes": ["The spectrum is that of independent particles, without local fields or spin–orbit coupling. The free electrons' damping isn't calculated, but taken as 0.1 eV. The transitions between bands are smeared by 0.1 eV, and their lifetimes, which would smooth peaks and dips, are left out.", "A reflectance is a flat surface's at normal incidence, and the colour is that of its mirror reflection in daylight. They and ε are means over polarisations. The film is free-standing and has that mean ε, and the sunlight is AM1.5G. The sphere is far smaller than the wavelength, and a value for a range is a mean over photon energy.", "r²SCAN puts the filled d bands of Au too high, so any transitions from them begin too low, in a true metal by some tenths of an eV.", "The lowest plasmon is taken as the first energy at which ε₁ rises through zero with an ε₂ under 2, or under 5 if that zero is sharp. The strongest peak of energy loss can lie far higher. Over 8 eV ε₁ often grazes zero, so the plasmon can be many eV wide, and another zero could have counted. Its energy hasn't been tested against measurement."], "values": {"unscreened_plasma_energy_of_free_electrons_eV": 2.11, "lowest_plasmon_eV": 16.02, "interband_onset_eV": null, "reflectance_percent": {"450 nm": 57, "550 nm": 61, "633 nm": 60, "650 nm": 60}, "permittivity_at_633_nm": {"ε1": 0.37, "ε2": 30}, "interband_ε2": {"0.5 eV": 102, "0.75 eV": 71, "1 eV": 48, "1.25 eV": 42, "1.5 eV": 41, "2 eV": 30, "3 eV": 19, "5 eV": 9.2}, "colour_CIELAB": {"L*": 82, "a*": -1, "b*": 3, "C*": 3}, "sunlight_absorbed_by_an_opaque_piece_percent": 38, "daylight_through_a_10_nm_film_percent": 15, "absorption_of_a_small_sphere_in_water_um2_per_um3": {"400 to 700 nm": 11, "700 to 1350 nm": 3.5}, "mean_interband_ε2_from_800_to_2500_nm": 58}, "structure": {"cell": {"a": 6.988}, "sites": [["Nb", "12b", 0.0436, 0.1324, 0.7972], ["Au", "4a", 0.5648, 0.5648, 0.5648], ["Ga", "4a", 0.1861, 0.1861, 0.1861]], "relaxed_in": "r²SCAN", "starting_structure": "a calculated one from the Open Quantum Materials Database"}, "ground_state": {"method": "r²SCAN", "program": "dft", "energy_above_hull_meV_per_atom": 88, "magnetic_order": "none"}, "notes_on_the_results": {"notes": ["The mean ε₁ first rises through zero at 0.10 eV, but with an ε₂ of 306 that is too damped to count as a plasmon. The lowest zero that is sharp, or has little loss, is the plasmon at 16.02 eV.", "The mean ε₂ of the transitions between bands is already over 1 at 0.3 eV, the lowest energy that is looked at, so no onset is given. A clear window, in which it stays under 1 just above the plasmon, is looked for only where the plasmon lies under 5 eV.", "The absorption of a small sphere of it in water has no strong, clear peak between 0.5 and 5 eV, but rises to 57 μm² per μm³ by 5 eV. The sphere's plasmon needs ε₁ near −3.5 and a small ε₂."]}, "run_times": {"this_property": ["r²SCAN single point with independent-particle optics (20 atoms, 250 k-points, 305 bands, k·p interpolation between the k-points): 4.6 min on 4 vCPUs (Intel Xeon)."]}}